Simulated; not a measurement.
{"formula": "Fe2SeS3", "space_group": "Pm", "property": "relaxed structure and formation energy", "method": {"name": "r²SCAN", "program": "dft", "known_error": "On compounds other than oxides and halides in our tests, it missed measured formation enthalpies by 0.06 eV per atom and volumes by 1.6% on average. Its competing phases and elements may have used any of our builds. Put on one zero, their energies agreed within 0.13 meV per atom in nine of ten, but about one magnetic run in fifty ended in another state."}, "notes": ["A learned potential took the relaxation's first steps, and DFT finished it. No distortion of lower symmetry was looked for, except any that an order of spins or orbitals brings, so the crystal may be unstable against one.", "The hull is built from a list of measured and predicted phases of these elements, in the same method. Most of those were relaxed by a learned potential and then loosely by DFT, which in a few left the potential's cell as it was.", "In our tests the cohesive energies of 22 transition metals missed by 0.4 eV per atom on average, and a compound carries its elements' errors in proportion.", "A label such as Fe1 counts that element's sites, in the structure's order.", "Our list of phases has no other structure of this formula, so none was compared."], "structure": {"cell": {"a": 4.528, "b": 3.431, "c": 5.496, "beta": 90.92}, "sites": [["Fe", "1a", 0, 0, 0], ["Fe", "1b", 0.4854, 0.5, 0.5123], ["Se", "1a", 0.7895, 0, 0.382], ["S", "1a", 0.2037, 0, 0.6358], ["S", "1b", 0.2919, 0.5, 0.1292], ["S", "1b", 0.7, 0.5, 0.8816]], "relaxed_in": "r²SCAN", "before_relaxation": {"source": "a calculated one from the Open Quantum Materials Database", "space_group": "Pm", "cell": {"a": 4.535, "b": 3.429, "c": 5.502, "beta": 91.14}, "sites": [["Fe", "1a", 0, 0, 0], ["Fe", "1b", 0.4839, 0.5, 0.5129], ["Se", "1a", 0.7858, 0, 0.3802], ["S", "1a", 0.2077, 0, 0.6388], ["S", "1b", 0.2865, 0.5, 0.1328], ["S", "1b", 0.7049, 0.5, 0.8794]]}}, "values": {"formation_energy_eV_per_atom": -0.438, "energy_above_hull_meV_per_atom": 31, "cohesive_energy_eV_per_atom": 3.89, "band_gap_eV": 1.08, "gap_is_direct": false, "least_direct_gap_eV": 1.46, "density_g_per_cm3": 5.58, "volume_Å3_per_atom": 14.23, "magnetic_order": "none", "dimensions_of_bonding": 3, "is_polar": true, "nearest_neighbours_Å": {"Fe–S": 2.22, "Se–S": 2.32}, "neighbours": {"Fe1": "5 S (1 at 2.22, 2 at 2.27 and 2 at 2.28 Å) and 1 Se at 2.32 Å [FeS₅Se octahedron, angles 82 to 98°]", "Fe2": "4 S (1 at 2.24, 2 at 2.25 and 1 at 2.27 Å) and 2 Se at 2.32 Å [FeS₄Se₂ octahedron, angles 83 to 99°]", "Se": "1 S at 2.32 Å and 3 Fe at 2.32 Å", "S1": "3 Fe (1 at 2.22 and 2 at 2.25 Å) and 1 Se at 2.32 Å", "S2": "3 Fe at 2.27 Å and 1 S at 2.31 Å", "S3": "3 Fe (1 at 2.24 and 2 at 2.28 Å) and 1 S at 2.31 Å"}, "shortest_distances_of_other_pairs_Å": {"Fe–Fe": 3.43}, "lowest_mixture_of_other_formulas": [{"formula": "FeS2", "space_group": "Pnnm", "share_of_atoms": 0.75, "formation_energy_eV_per_atom": -0.518, "structure_is_from": "the Materials Project"}, {"formula": "Fe4Se5", "space_group": "P4/n", "share_of_atoms": 0.188, "formation_energy_eV_per_atom": -0.429, "structure_is_from": "our own calculations"}, {"formula": "Se", "share_of_atoms": 0.062}], "energy_above_that_mixture_meV_per_atom": 31}, "notes_on_the_results": {"notes": ["Through its 5 S, Fe1 shares edges with 2 Fe, and corners with 6 Fe (Fe–S–Fe 120 to 121°). Through its 4 S, Fe2 shares corners with 8 Fe (Fe–S–Fe 99 to 121°). That count leaves out Se.", "The formation energy is relative to ferromagnetic bcc Fe, trigonal Se and orthorhombic S₈.", "The FeS₂ in the mixture lies 11 meV per atom below its usual form, which is in space group Pa-3 (COD 7700358).", "The relaxed crystal is itself among the listed phases, one from OQMD.", "This is the lowest state found from six collinear starts. With the two compared states relaxed and with the full k-points, the best magnetic state is ferrimagnetic, with moments of up to 3.2 μB, and lies 262 meV per Fe higher.", "The band gap is indirect, from a point near k = (0.39, 0, −0.06) to the zone-boundary point k = (0, 0.5, 0.5). The least direct gap lies at a point near k = (0.44, 0.14, −0.06). Here k is in the reciprocal axes of the conventional cell.", "At its size, the gap in r²SCAN is typically 20 to 40% too narrow, by our tests, and can be under half the real one."]}, "run_times": {"relaxation_and_ground_state": ["The learned potential PET-OMat, first guess at the structure, which DFT may not use (6 atoms): 20 s on 4 vCPUs (AMD EPYC).", "r²SCAN single point, 6 runs (6 atoms): from 6 s (72 k-points, light settings) to 23 s (300 k-points, spin-polarised, light settings) on 4 vCPUs (AMD EPYC), summing to 95 s.", "r²SCAN single point, 4 runs (spin-polarised): from 10 s (12 atoms, 150 k-points, light settings) to 19 s (6 atoms, 840 k-points) on 16 vCPUs (AMD EPYC), summing to 54 s.", "r²SCAN relaxation (6 atoms, 100 k-points, 6 steps): 12 s on 4 vCPUs (AMD EPYC).", "r²SCAN relaxation (6 atoms, 400 k-points, spin-polarised, 7 steps): 19 s on 16 vCPUs (AMD EPYC).", "r²SCAN single point with band energies, 3 runs (6 atoms, 100 k-points): from 10 s (bands at 15 k-points) to 15 s (bands at 210 k-points) on 4 vCPUs (AMD EPYC), summing to 36 s.", "Together these used 30 vCPU-minutes."]}}